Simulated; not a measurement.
{"formula": "CoGa2O4", "space_group": "Imma", "property": "relaxed structure and ground state", "method": {"name": "RPBE", "program": "dft", "in_general": "The crystal is relaxed with density functional theory in a plane-wave PAW code, using RPBE, a GGA functional, with spin. DFT starts from a learned potential's guess (PET-MAD or PET-OMat) where that lies near the starting structure, and from the starting structure too where the guess goes far. A few collinear magnetic orders are tried wherever a moment survives, and the relaxation keeps the starting symmetry unless such an order lowers it. All this is at 0 K, for perfectly ordered crystals, without zero-point energy, spin–orbit coupling, a Hubbard U or long-range dispersion forces.", "caveats": ["The ground state's runs didn't search the filling of the open d or f shell, so a state of lower energy, perhaps with a gap, may have been missed.", "The real crystal is a cubic spinel with somewhat over half its Co on octahedral sites, mixed with Ga, and the rest on tetrahedral ones. This is an ordered model with all of it on octahedral sites, in Imma, whose a and b axes lie at 45° to the cube's."]}, "structure": {"cell": {"a": 5.867, "b": 6.064, "c": 8.567}, "sites": [["Co", "4c", 0.25, 0.25, 0.25], ["Ga", "4a", 0, 0, 0], ["Ga", "4e", 0, 0.25, 0.6351], ["O", "8h", 0, 0.0058, 0.2352], ["O", "8i", 0.2357, 0.25, 0.9993]], "relaxed_in": "RPBE", "starting_structure": "a calculated one from the Alexandria database", "before_relaxation": {"space_group": "Imma", "cell": {"a": 5.86, "b": 6.003, "c": 8.452}, "sites": [["Co", "4c", 0.25, 0.25, 0.25], ["Ga", "4a", 0, 0, 0], ["Ga", "4e", 0, 0.25, 0.6348], ["O", "8h", 0, 0.0065, 0.2361], ["O", "8i", 0.2352, 0.25, 0.9984]]}}, "values": {"volume_Å3_per_atom": 10.88, "density_g_per_cm3": 5.72, "formation_energy_eV_per_atom": -1.34, "band_gap_eV": 0.0, "magnetic_order": "antiferromagnetic", "net_spin_moment_μB_per_formula_unit": 0.0, "largest_atomic_spin_moment_μB": 2.48}, "notes_on_the_results": {"notes": ["Relaxed CoGa₂O₄: space group Imma, 14 atoms in the primitive cell, 10.88 Å³ per atom, 5.72 g/cm³", "Neighbours: Co has 6 O (4 at 2.09 and 2 at 2.15 Å) [CoO₆ octahedron, angles 85 to 95°]. Ga1 has 6 O (2 at 2.02 and 4 at 2.05 Å) [GaO₆ octahedron, angles 85 to 95°]. Ga2 has 4 O (2 at 1.91 and 2 at 1.93 Å) [GaO₄ tetrahedron]. O1 has 2 Ga at 1.91 and 2.02 Å and 2 Co at 2.09 Å. O2 has 3 Ga (1 at 1.93 and 2 at 2.05 Å) and 1 Co at 2.15 Å. The shortest Co–Co distance is 2.93 Å, Co–Ga 3.01 Å and Ga–Ga 3.03 Å.", "Formation energy: −1.340 eV per atom, from ferromagnetic hcp Co (space group P6_3/mmc), α-Ga (space group Cmce) and O₂ molecules.", "Magnetism: antiferromagnetic, with no net moment. Spins are parallel out to 2.93 Å, and opposed in half of the Co–Co pairs at 5.25 Å and in none at 5.87 Å. The spins form alternating (011) layers, 4.9 Å apart. The moments within atomic spheres, whose radii are about 0.4 of each atom's shortest bond and so grow with it, are Co ±2.48, O1 ±0.10, O2 ±0.04 μB.", "This is the lowest state found from nine collinear starts. On the structure to which parallel spins first relaxed, rougher runs with fewer k-points give the states these energies in meV per Co, by the share of Co–Co pairs that are opposed: this order (none at 2.95 Å and half at 5.24 Å), −25; all at 2.95 Å and none at 5.24 Å, −20; all at 2.95 Å and half at 5.24 Å, −17.8; none at 2.95 Å and all at 5.24 Å, −11.5; parallel, 0. With each relaxed and with the full k-points, this state lies 12.1 meV per Co below parallel spins. The list leaves out further states, from −9.0 up.", "Parallel spins gain 18.8 meV per Co by a distortion that changes the crystal's symmetry, to which an opposed order led, and the comparison allows for that.", "This order strains the crystal by up to 0.4% and shifts atoms by up to 0.02 Å, which is averaged out in the structure above.", "Band gap (RPBE): none, as the valence and conduction bands overlap, by at least 0.05 eV. The density of states at the Fermi level, averaged over about 0.1 eV, is 0.03 per eV per atom."]}, "run_times": {"this_calculation": ["The learned potential PET-OMat, first guess at the structure, which DFT may not use (14 atoms): 7 s on 4 vCPUs (AMD EPYC).", "RPBE single point, 6 runs: from 4 s (14 atoms, 5×5×5 k-mesh, light settings) to 55 s (28 atoms, 64 k-points, spin-polarised, light settings) on 4 vCPUs (AMD EPYC), summing to 3.1 min.", "RPBE single point, 12 runs (spin-polarised): from 12 s (28 atoms, 64 k-points, light settings) to 2.6 min (28 atoms, 300 k-points) on 16 vCPUs, summing to 15 min.", "RPBE relaxation, 3 runs (spin-polarised): from 97 s (14 atoms, 300 k-points, 9 steps) to 7.4 min (28 atoms, 120 k-points, 7 steps) on 16 vCPUs (AMD EPYC), summing to 13 min.", "RPBE single point, with its SCF unconverged (28 atoms, 64 k-points, spin-polarised, light settings): 2.1 min on 4 vCPUs (AMD EPYC).", "RPBE relaxation, with its SCF unconverged (28 atoms, 120 k-points, spin-polarised): 87 s on 16 vCPUs (AMD EPYC).", "RPBE single point with band energies, 2 runs (28 atoms, 288 k-points, spin-polarised): 69 s (bands at 13 k-points) and 2.1 min (bands at 232 k-points) on 16 vCPUs (AMD EPYC).", "Together these used 9.1 vCPU-hours."]}}